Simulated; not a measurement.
{"formula": "Hg3In2Se6", "space_group": "R3", "property": "Bader charges", "method": {"name": "r²SCAN+rVV10, with Bader's analysis of the density", "program": "our DFT code", "known_error": "In our tests on over 100 crystals, our DFT code's and VASP's mean charges of an element differed by 0.01 e in the median, and by about 0.3 e at most, in perchlorates, where our DFT code's match a calculation with all the electrons."}, "notes": ["Sites are numbered by element in the order of the structure's list, and are given only where an element's atoms differ by 0.05 e or more.", "A Bader charge is not an oxidation state: in a salt it's usually smaller, and in an alloy it also counts how the atoms share the space.", "Our own script averages the atoms' charges, and gives any maximum of the density on a bond between two like atoms of a non-metal or metalloid to those atoms.", "The values leave out spin–orbit coupling.", "The remaining notes are on the crystal's structure and ground state.", "With spin–orbit coupling a gap in r²SCAN+rVV10 is usually too narrow, so it needn't be nearer the real one than the gap without."], "caution": "The crystal's structure or ground state is in some doubt; see the notes after the results.", "values": {"mean_charges_e": {"Hg": 0.41, "In": 1.14, "Se": -0.58}, "charges_of_unlike_sites_e": {"Se1": -0.62, "Se2": -0.62, "Se3": -0.32, "Se4": -0.64}, "mean_basin_volumes_Å3": {"Hg": 26.1, "In": 21.4, "Se": 32.7}}, "structure": {"cell": {"a": 7.307, "c": 20.581}, "sites": [["Hg", "9b", 0.0032, 0.297, 0], ["In", "3a", 0, 0, 0.1659], ["In", "3a", 0, 0, 0.4978], ["Se", "3a", 0, 0, 0.2917], ["Se", "3a", 0, 0, 0.624], ["Se", "3a", 0, 0, 0.9318], ["Se", "9b", 0.0016, 0.3164, 0.7936]], "relaxed_in": "r²SCAN+rVV10", "starting_structure": "a calculated one, made by putting other elements into a structure from the Materials Project or the Crystallography Open Database and relaxing it with the learned potential PET-OMat"}, "ground_state": {"method": "r²SCAN+rVV10", "program": "our DFT code", "energy_above_hull_meV_per_atom": 22, "magnetic_order": "none"}, "notes_on_the_results": {"notes": ["The remaining notes are on the crystal's structure and ground state.", "In r²SCAN+rVV10, a gap as narrow as this crystal's is often half the real one, or less."]}, "run_times": {"this_property": ["Our DFT code, r²SCAN+rVV10 single point with Bader charges (11 atoms, 5×5×5 k-mesh): 81 s on 4 vCPUs (Intel Xeon)."]}}